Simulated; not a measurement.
{"formula": "Ba5Al5P", "space_group": "P-6m2", "property": "relaxed structure and formation energy", "method": {"name": "r²SCAN", "program": "dft", "known_error": "On alloys and other crystals with few anions or none in our tests, it missed measured formation enthalpies by 0.05 eV per atom and volumes by 1.5% on average. Its competing phases and elements may have used any of our builds. Put on one zero, their energies agreed within 0.13 meV per atom in nine of ten, but about one magnetic run in fifty ended in another state."}, "notes": ["A learned potential took the relaxation's first steps, and DFT finished it. No distortion of lower symmetry was looked for, except any that an order of spins or orbitals brings, so the crystal may be unstable against one.", "The hull is built from a list of measured and predicted phases of these elements, in the same method. Most of those were relaxed by a learned potential and then loosely by DFT, which in a few left the potential's cell as it was.", "A label such as Ba1 counts that element's sites, in the structure's order.", "The formation energy is relative to bcc Ba, fcc Al and black P (measured enthalpies usually start from red P or else from white P, which lies higher).", "Our list of phases has no other structure of this formula, so none was compared."], "caution": "Some of these results are doubtful; see the notes after them.", "structure": {"cell": {"a": 5.949, "c": 11}, "sites": [["Ba", "1a", 0, 0, 0], ["Ba", "2h", "1/3", "2/3", 0.3115], ["Ba", "2i", "2/3", "1/3", 0.21], ["Al", "2g", 0, 0, 0.3184], ["Al", "3k", 0.8235, 0.1765, 0.5], ["P", "1c", "1/3", "2/3", 0]], "relaxed_in": "r²SCAN", "before_relaxation": {"source": "a calculated one, made by putting other elements into a structure from the Materials Project or the Crystallography Open Database and relaxing it with the learned potential PET-OMat", "space_group": "P-6m2", "cell": {"a": 5.977, "c": 10.987}, "sites": [["Ba", "1a", 0, 0, 0], ["Ba", "2h", "1/3", "2/3", 0.3158], ["Ba", "2i", "2/3", "1/3", 0.2043], ["Al", "2g", 0, 0, 0.3166], ["Al", "3k", 0.8243, 0.1757, 0.5], ["P", "1c", "1/3", "2/3", 0]]}}, "values": {"formation_energy_eV_per_atom": -0.473, "energy_above_hull_meV_per_atom": 40, "cohesive_energy_eV_per_atom": 3.34, "band_gap_eV": 0.0, "states_at_fermi_level_per_eV_per_atom": 0.2, "unenhanced_sommerfeld_coefficient_mJ_per_K2_per_mol_of_atoms": 0.48, "density_g_per_cm3": 4.2, "volume_Å3_per_atom": 30.65, "magnetic_order": "none", "dimensions_of_bonding": 3, "is_polar": false, "nearest_neighbours_Å": {"Al–Al": 2.7, "Ba–P": 3.43, "Ba–Al": 3.44}, "neighbours": {"Ba1": "3 P at 3.43 Å, 2 Al at 3.50 Å and 6 Ba at 4.14 Å", "Ba2": "1 P at 3.43 Å, 9 Al (3 at 3.44 and 6 at 3.63 Å) and 3 Ba at 3.61 Å", "Ba3": "6 Al (3 at 3.58 and 3 at 3.64 Å) and 7 Ba (3 at 3.61, 3 at 4.14 and 1 at 4.62 Å)", "Al1": "3 Al at 2.70 Å and 7 Ba (3 at 3.44, 1 at 3.50 and 3 at 3.64 Å)", "Al2": "6 Al (2 at 2.70, 2 at 2.80 and 2 at 3.15 Å) and 6 Ba (2 at 3.58 and 4 at 3.63 Å) [icosahedron]", "P": "5 Ba at 3.43 Å [PBa₅ trigonal bipyramid]"}, "lowest_mixture_of_other_formulas": [{"formula": "Ba7Al10", "space_group": "R-3m", "share_of_atoms": 0.773, "formation_energy_eV_per_atom": -0.299, "structure_is_from": "the Materials Project"}, {"formula": "Ba3P2", "space_group": "I-42d", "share_of_atoms": 0.227, "formation_energy_eV_per_atom": -1.243, "structure_is_from": "the Materials Project"}], "energy_above_that_mixture_meV_per_atom": 40}, "notes_on_the_results": {"notes": ["The states at the Fermi level are averaged over about 0.1 eV. Its bands overlap so little that this average may be what gives it most of them, so they and the Sommerfeld coefficient are only rough.", "Through its 3 P, Ba1 shares corners with 12 Ba (Ba–P–Ba 90 to 120°). Through its 1 P, Ba2 shares corners with 4 Ba (Ba–P–Ba 90 to 180°). That count leaves out Al.", "No moments survive from a start with parallel spins.", "It has no gap, as the valence and conduction bands overlap, by at least 0.12 eV."]}, "run_times": {"relaxation_and_ground_state": ["The learned potential PET-MAD, first guess at the structure, which DFT may not use (11 atoms): 17 s on 4 vCPUs (AMD EPYC).", "r²SCAN single point, 4 runs (11 atoms): from 8 s (144 k-points, light settings) to 31 s (405 k-points) on 4 vCPUs, summing to 65 s.", "r²SCAN relaxation (11 atoms, 196 k-points, 4 steps): 23 s on 4 vCPUs (Intel Xeon 6975P-C).", "r²SCAN single point with band energies, 4 runs (11 atoms, 196 k-points): from 21 s (bands at 8 k-points) to 1.7 min (bands at 219 k-points) on 4 vCPUs (Intel Xeon), summing to 2.9 min.", "Together these used 18 vCPU-minutes."]}}